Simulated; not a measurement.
{"material": "ZrO2 with Sr on 3.12% of the cation sites and Ta on 6.25% of the cation sites, stress-free", "wanted": "its permittivity, stiffness and piezoelectric constants", "series": ["Fluorite oxides with 1 Sr on cation sites and 2 Ta on cation sites, in a cell of 32 formula units, stress-free: the host changes", "ZrO2 with 1 X on cation sites and 2 Ta on cation sites, in a cell of 32 formula units, stress-free: the element X changes", "ZrO2 with n Sr on cation sites and 2n Ta on cation sites, in a cell of 32 formula units, stress-free: the number n changes"], "method": "Plane-wave PAW DFT in our DFT code, at 0 K, in a neutral periodic cell of 32 formula units, Zr29Ta2SrO64, with a smooth cutoff centred at 570 eV (510 in HSE06). Structures were searched with the learned potential PET-MAD, and relaxed on the forces of r²SCAN+rVV10. The cations are in one fixed quasi-random arrangement. The search for the tetragonal phase leans against forms in which Hf and Zr lose their eighth bond, so such a form can lie lower. The cell's edges are relaxed and its angles held, but for the monoclinic one. Values in r²SCAN, PBEsol, LDA and HSE06 are each relaxed again in that functional, on its own lattice. Gaps are between the last filled and the first empty level on four k-points that include Γ, after a search for lower electronic states. Optical permittivities and Born charges are by perturbation theory, on k-points that our DFT code refines. The ions' harmonic response, the stiffness and the Berry phases are by finite differences on the k-point (¼, ¼, ¼), and in HSE06 on those four points.", "definitions": "Permittivities are relative and at fixed strain, stiffnesses are at fixed field, and piezoelectric constants are the proper ones. All are those of one domain, with no part from moving walls, hopping defects or a change of phase. Axes 1, 2 and 3 are x, y and z, which lie along or near each cell's a, b and c. In the polar phase a is the long axis, and c points along the polarisation as counted from the fluorite structure. The tetragonal phase has a cell like the fluorite's, and its fourfold axis is that of its largest shift, which is usually a. d33f is along c, with the plane across it clamped. A mean is a third of the trace. The effective polar frequency is that at which one vibration with all the Born charges' strength would give the ions' part of the permittivity. The shifts are means along axis 3, for a field or a strain along it, and linearity is tested only there. Coordinations are Hoppe's effective ones.", "known_errors": ["Mean errors of r²SCAN+rVV10 against measurements at room temperature, with marks that were set beforehand: monoclinic and polar fluorites' static permittivity, 17% on 4 values (mark 25%); bulk yttria-stabilised zirconia's static permittivity, 21% on 4 values (mark 20%) and 44% on 1 change with doping, which misses; doped tetragonal and cubic films' static permittivity, 41% on 6 values (mark 25%), which misses; yttria-stabilised zirconia's optical permittivity, 9% on 1 value (mark 10%).", "For HfO2 and its alloys alone, the sizes were off by these amounts: static permittivity −31 to +145% (8 values).", "For ZrO2 and its alloys alone, the sizes were off by these amounts: static permittivity −11 to +27% (6 values); optical permittivity +9% (1 value).", "Laboratories differ by up to about half on these permittivities. Stiffnesses, piezoelectric constants, strained films and uncompensated vacancies weren't checked against measurements.", "Against denser k-meshes, in one or two doped cells, the semilocal permittivities, stiffnesses and e33 moved by 0.2% at most, and the shears' e by under 2%, but the one k-point splits tetragonal HfO2's two equal principal values by up to 6%.", "In 16 polar cells VASP, along our DFT code's patterns of shifts, differed on average by 2.9% in the ions' part of ε33, 3.7% in e33 and 0.6% in C33.", "In 3 doped hafnias, the standard deviation between two or three quasi-random arrangements was 0 to 2% in the monoclinic phase's mean static permittivity, 1 to 5% in the polar one's, 18 to 39% in the tetragonal one's and 7 to 43% in e33.", "In 5 doped zirconias, the standard deviation between two or three quasi-random arrangements was 0 to 1% in the monoclinic phase's mean static permittivity, 1 to 10% in the polar one's, 2 to 7% in the tetragonal one's and 3 to 32% in e33."], "doubts": ["Some of these results are doubtful; see the notes after them."], "phases": {"polar orthorhombic (Pca2₁)": {"mean_static_permittivity": {"r²SCAN+rVV10": 25.7, "r²SCAN": 26.7, "PBEsol": 27.0, "LDA": 25.0, "HSE06": 25.7}, "static_permittivity_11_22_33": {"r²SCAN+rVV10": [22.1, 28.0, 26.9], "r²SCAN": [22.6, 29.4, 28.1], "PBEsol": [23.3, 30.0, 27.6], "LDA": [21.9, 27.7, 25.6], "HSE06": [21.7, 28.2, 27.1]}, "mean_optical_permittivity": {"r²SCAN+rVV10": 5.07, "r²SCAN": 5.04, "PBEsol": 5.53, "LDA": 5.51, "HSE06": 4.69}, "e33_C_per_m2": {"r²SCAN+rVV10": -1.67, "r²SCAN": -1.51, "PBEsol": -1.54, "LDA": -1.77, "HSE06": -1.44}, "e31_C_per_m2": {"r²SCAN+rVV10": -1.83, "r²SCAN": -2.17, "PBEsol": -1.71, "LDA": -1.31, "HSE06": -2.27}, "e32_C_per_m2": {"r²SCAN+rVV10": -1.87, "r²SCAN": -1.89, "PBEsol": -1.75, "LDA": -1.67, "HSE06": -1.8}, "e15_C_per_m2": {"r²SCAN+rVV10": -0.24, "r²SCAN": -0.3, "PBEsol": -0.24, "LDA": -0.16, "HSE06": -0.32}, "e24_C_per_m2": {"r²SCAN+rVV10": 0.78, "r²SCAN": 0.79, "PBEsol": 0.82, "LDA": 0.81, "HSE06": 0.7}, "d33_pm_per_V": {"r²SCAN+rVV10": -2.7, "r²SCAN": -1.9, "PBEsol": -2.5, "LDA": -3.6, "HSE06": -1.6}, "d31_pm_per_V": {"r²SCAN+rVV10": -3.1, "r²SCAN": -4.9, "PBEsol": -3.0, "LDA": -1.1, "HSE06": -5.6}, "d32_pm_per_V": {"r²SCAN+rVV10": -2.9, "r²SCAN": -2.8, "PBEsol": -2.8, "LDA": -2.7, "HSE06": -2.3}, "d15_pm_per_V": {"r²SCAN+rVV10": -2.7, "r²SCAN": -3.7, "PBEsol": -2.9, "LDA": -1.7, "HSE06": -4.0}, "d24_pm_per_V": {"r²SCAN+rVV10": 9.2, "r²SCAN": 9.5, "PBEsol": 10.4, "LDA": 9.6, "HSE06": 8.1}, "d33f_pm_per_V": {"r²SCAN+rVV10": -4.67, "r²SCAN": -4.17, "PBEsol": -4.43, "LDA": -4.97, "HSE06": -3.79}, "C11_C22_C33_GPa": {"r²SCAN+rVV10": [359, 375, 358], "r²SCAN": [332, 373, 363], "PBEsol": [349, 363, 348], "LDA": [388, 382, 357], "HSE06": [327, 388, 379]}, "C23_C13_C12_GPa": {"r²SCAN+rVV10": [123, 106, 142], "r²SCAN": [123, 97, 129], "PBEsol": [123, 108, 141], "LDA": [130, 125, 162], "HSE06": [127, 94, 127]}, "C44_C55_C66_GPa": {"r²SCAN+rVV10": [85, 87, 123], "r²SCAN": [83, 80, 117], "PBEsol": [79, 81, 117], "LDA": [85, 91, 127], "HSE06": [87, 79, 117]}, "Hill_bulk_and_shear_moduli_GPa": {"r²SCAN+rVV10": [203, 105], "r²SCAN": [195, 102], "PBEsol": [200, 100], "LDA": [217, 106], "HSE06": [198, 104]}, "gap_eV": {"r²SCAN+rVV10": 4.1, "r²SCAN": 4.11, "PBEsol": 3.6, "LDA": 3.59, "HSE06": 5.27}, "lattice_constants_A": {"r²SCAN+rVV10": [5.277, 5.066, 5.091], "r²SCAN": [5.294, 5.077, 5.106], "PBEsol": [5.264, 5.056, 5.08], "LDA": [5.219, 5.021, 5.039], "HSE06": [5.277, 5.063, 5.093]}, "what_explains_them_in_r²SCAN+rVV10": {"volume_per_cation_site_A3": 34.02, "density_g_per_cm3": 6.282, "by_element": {"Ta": {"coordination": 6.7, "bond_A": 2.049, "bader_charge_e": 3.04, "mean_born_charge_e": 6.3, "shift_against_O_pm_per_MV_per_cm": 0.78, "shift_against_O_pm_per_percent_of_strain": -1.14}, "Zr": {"coordination": 6.7, "bond_A": 2.145, "bader_charge_e": 2.69, "mean_born_charge_e": 5.38, "shift_against_O_pm_per_MV_per_cm": 0.9, "shift_against_O_pm_per_percent_of_strain": -1.21}, "Sr": {"coordination": 6.9, "bond_A": 2.389, "bader_charge_e": 1.59, "mean_born_charge_e": 2.64, "shift_against_O_pm_per_MV_per_cm": 0.93, "shift_against_O_pm_per_percent_of_strain": -2.21}, "O": {"coordination": 3.3, "bond_A": 2.138, "bader_charge_e": -1.34, "mean_born_charge_e": -2.68}}, "largest_shear_stress_that_the_held_shape_leaves_GPa": 0.4, "anions'_mean_polar_shift_A": 0.29, "effective_polar_frequency_per_cm": 301, "ions'_part_of_the_permittivity_33": {"linear": 22.0, "between fields of ±1 MV/cm": 22.0}, "with_the_ions_clamped": {"e33_C_per_m2": 0.65, "C33_GPa": 420}, "ions'_part_of_e33_C_per_m2": {"linear": -2.32, "between strains of ±0.5%": -2.33}}}, "tetragonal (P4₂/nmc)": {"mean_static_permittivity": {"r²SCAN+rVV10": 48.4, "r²SCAN": 48.1, "PBEsol": 51.3, "LDA": 41.7, "HSE06": 41.6}, "static_permittivity's_principal_values": {"r²SCAN+rVV10": [20.7, 55.1, 69.5], "r²SCAN": [20.3, 60.1, 64.0], "PBEsol": [22.6, 57.2, 74.1], "LDA": [23.9, 47.4, 53.8], "HSE06": [20.5, 50.2, 54.1]}, "mean_optical_permittivity": {"r²SCAN+rVV10": 5.09, "r²SCAN": 5.05, "PBEsol": 5.57, "LDA": 5.57, "HSE06": 4.71}, "Hill_bulk_and_shear_moduli_GPa": {"r²SCAN+rVV10": [164, 52]}, "gap_eV": {"r²SCAN+rVV10": 4.35, "r²SCAN": 4.29, "PBEsol": 3.86, "LDA": 3.96, "HSE06": 5.42}, "lattice_constants_A": {"r²SCAN+rVV10": [5.21, 5.102, 5.088], "r²SCAN": [5.243, 5.111, 5.103], "PBEsol": [5.186, 5.091, 5.076], "LDA": [5.049, 5.112, 5.048], "HSE06": [5.221, 5.096, 5.09]}, "share_of_Hf_and_Zr_with_eight_bonds_of_those_that_vacancies_allow": {"r²SCAN+rVV10": 0.97, "r²SCAN": 0.76, "PBEsol": 0.97, "LDA": 1.0, "HSE06": 0.66}, "what_explains_them_in_r²SCAN+rVV10": {"volume_per_cation_site_A3": 33.8, "density_g_per_cm3": 6.323, "by_element": {"Ta": {"coordination": 4.9, "bond_A": 1.96, "bader_charge_e": 3.0, "mean_born_charge_e": 6.2, "shift_against_O_pm_per_MV_per_cm": 2.93}, "Zr": {"coordination": 6.7, "bond_A": 2.154, "bader_charge_e": 2.7, "mean_born_charge_e": 5.46, "shift_against_O_pm_per_MV_per_cm": 2.39}, "Sr": {"coordination": 7.9, "bond_A": 2.423, "bader_charge_e": 1.59, "mean_born_charge_e": 2.57, "shift_against_O_pm_per_MV_per_cm": 3.3}, "O": {"coordination": 3.2, "bond_A": 2.143, "bader_charge_e": -1.34, "mean_born_charge_e": -2.71}}, "largest_shear_stress_that_the_held_shape_leaves_GPa": 0.2, "anions'_mean_tetragonal_shift_along_a_b_c_A": [0.26, 0.09, 0.02], "effective_polar_frequency_per_cm": 208, "ions'_part_of_the_permittivity_33": {"linear": 60.5, "between fields of ±1 MV/cm": 60.9}}}, "monoclinic (P2₁/c)": {"mean_static_permittivity": {"r²SCAN+rVV10": 20.5, "r²SCAN": 20.9, "PBEsol": 21.3, "LDA": 20.1, "HSE06": 20.0}, "static_permittivity's_principal_values": {"r²SCAN+rVV10": [16.4, 21.7, 23.4], "r²SCAN": [16.8, 22.1, 23.8], "PBEsol": [17.2, 22.4, 24.5], "LDA": [16.1, 21.1, 23.0], "HSE06": [16.5, 20.9, 22.7]}, "mean_optical_permittivity": {"r²SCAN+rVV10": 4.91, "r²SCAN": 4.87, "PBEsol": 5.33, "LDA": 5.33, "HSE06": 4.52}, "Hill_bulk_and_shear_moduli_GPa": {"r²SCAN+rVV10": [163, 92]}, "gap_eV": {"r²SCAN+rVV10": 4.05, "r²SCAN": 4.03, "PBEsol": 3.5, "LDA": 3.52, "HSE06": 5.15}, "lattice_constants_A": {"r²SCAN+rVV10": [5.284, 5.131, 5.238], "r²SCAN": [5.329, 5.157, 5.233], "PBEsol": [5.294, 5.133, 5.218], "LDA": [5.235, 5.088, 5.188], "HSE06": [5.327, 5.156, 5.205]}, "what_explains_them_in_r²SCAN+rVV10": {"angles_deg": [90.0, 90.0, 99.0], "volume_per_cation_site_A3": 35.07, "density_g_per_cm3": 6.095, "by_element": {"Ta": {"coordination": 6.7, "bond_A": 2.048, "bader_charge_e": 3.04, "mean_born_charge_e": 6.3, "shift_against_O_pm_per_MV_per_cm": 0.6}, "Zr": {"coordination": 6.7, "bond_A": 2.142, "bader_charge_e": 2.68, "mean_born_charge_e": 5.32, "shift_against_O_pm_per_MV_per_cm": 0.59}, "Sr": {"coordination": 6.8, "bond_A": 2.377, "bader_charge_e": 1.58, "mean_born_charge_e": 2.61, "shift_against_O_pm_per_MV_per_cm": 0.47}, "O": {"coordination": 3.4, "bond_A": 2.137, "bader_charge_e": -1.33, "mean_born_charge_e": -2.65}}, "largest_shear_stress_that_the_held_shape_leaves_GPa": 0.6, "effective_polar_frequency_per_cm": 341, "ions'_part_of_the_permittivity_33": {"linear": 16.6, "between fields of ±1 MV/cm": 16.7}}}}, "changes": {"from": "ZrO2, stress-free", "the polar phase's mean static permittivity": {"r²SCAN+rVV10": 0.7, "r²SCAN": 0.9, "PBEsol": 0.6, "LDA": 0.5, "HSE06": 0.9, "methods_agree_on_the_sign": "yes"}, "the polar phase's e33, in C/m²": {"r²SCAN+rVV10": -0.01, "r²SCAN": -0.03, "PBEsol": 0.02, "LDA": 0.01, "HSE06": -0.03, "methods_agree_on_the_sign": "no"}, "the polar phase's d33 with its plane clamped, in pm/V": {"r²SCAN+rVV10": -0.24, "r²SCAN": -0.27, "PBEsol": -0.14, "LDA": -0.21, "HSE06": -0.23, "methods_agree_on_the_sign": "yes"}, "the tetragonal phase's mean static permittivity": {"r²SCAN+rVV10": -0.3, "r²SCAN": -8.7, "PBEsol": -0.2, "LDA": 1.5, "HSE06": -10.7, "methods_agree_on_the_sign": "no"}, "the monoclinic phase's mean static permittivity": {"r²SCAN+rVV10": 0.7, "r²SCAN": 0.8, "PBEsol": 0.7, "LDA": 0.6, "HSE06": 0.8, "methods_agree_on_the_sign": "yes"}}, "r²SCAN+rVV10_structure_of_the_polar_phase": {"cell_A": [[10.554, 0.0, 0.0], [0.0, 10.132, 0.0], [0.0, 0.0, 10.182]], "fractional_positions": {"Ta": "0.9829 0.9918 0.9985; 0.4840 0.4867 0.5018", "Zr": "0.9850 0.9896 0.5004; 0.0166 0.7591 0.7518; 0.0188 0.7564 0.2483; 0.9848 0.4909 0.0003; 0.9852 0.4893 0.4979; 0.0143 0.2609 0.7517; 0.0132 0.2590 0.2508; 0.7635 0.9902 0.7495; 0.7663 0.9927 0.2492; 0.7327 0.7591 0.0003; 0.7355 0.7578 0.4949; 0.7675 0.4933 0.2505; 0.7368 0.2610 0.9967; 0.7356 0.2570 0.5013; 0.4842 0.9939 0.0040; 0.4851 0.9886 0.5000; 0.5141 0.7634 0.7561; 0.5154 0.7565 0.2502; 0.4854 0.4904 0.0001; 0.5142 0.2557 0.7487; 0.5176 0.2586 0.2494; 0.2652 0.9936 0.7500; 0.2659 0.9918 0.2512; 0.2360 0.7585 0.0019; 0.2352 0.7578 0.5014; 0.2647 0.4942 0.7501; 0.2661 0.4899 0.2505; 0.2365 0.2589 0.9967; 0.2326 0.2562 0.5006", "Sr": "0.7590 0.4970 0.7467", "O": "0.8672 0.8627 0.8792; 0.8842 0.8524 0.6247; 0.8667 0.8545 0.3709; 0.8930 0.8640 0.1212; 0.9470 0.6000 0.8321; 0.8226 0.5914 0.5368; 0.9424 0.5844 0.3073; 0.8172 0.5919 0.0691; 0.8803 0.3434 0.8826; 0.8894 0.3462 0.6156; 0.8657 0.3538 0.3717; 0.8837 0.3551 0.1263; 0.9391 0.0842 0.8256; 0.8174 0.0861 0.5686; 0.9343 0.0894 0.3188; 0.8209 0.0861 0.0629; 0.6138 0.9109 0.8761; 0.6322 0.8862 0.6250; 0.6163 0.8948 0.3739; 0.6352 0.8932 0.1264; 0.6767 0.6863 0.8278; 0.5663 0.6444 0.5659; 0.6858 0.6648 0.3114; 0.5639 0.6598 0.0711; 0.6048 0.3792 0.8823; 0.6155 0.3867 0.6097; 0.6123 0.3996 0.3742; 0.6369 0.3948 0.1257; 0.6896 0.1638 0.8119; 0.5703 0.1503 0.5718; 0.6858 0.1615 0.3196; 0.5715 0.1573 0.0741; 0.3660 0.8591 0.8759; 0.3829 0.8545 0.6239; 0.3665 0.8548 0.3745; 0.3832 0.8566 0.1258; 0.4361 0.5893 0.8193; 0.3235 0.5851 0.5632; 0.4387 0.5858 0.3280; 0.3176 0.5906 0.0739; 0.3618 0.3580 0.8728; 0.3841 0.3596 0.6220; 0.3687 0.3574 0.3780; 0.3860 0.3556 0.1250; 0.4308 0.0933 0.8242; 0.3196 0.0919 0.5728; 0.4336 0.0909 0.3204; 0.3159 0.0929 0.0722; 0.1118 0.8992 0.8803; 0.1355 0.8944 0.6256; 0.1178 0.8916 0.3752; 0.1320 0.8994 0.1219; 0.1926 0.6682 0.8173; 0.0723 0.6559 0.5730; 0.1880 0.6594 0.3199; 0.0725 0.6597 0.0717; 0.1197 0.3986 0.8737; 0.1356 0.3915 0.6248; 0.1174 0.3921 0.3734; 0.1354 0.3869 0.1243; 0.1838 0.1615 0.8183; 0.0691 0.1550 0.5693; 0.1831 0.1594 0.3189; 0.0623 0.1497 0.0632"}}, "notes_on_the_results": {"doubts": ["In r²SCAN and HSE06 the tetragonal cell has distorted with the cell's own period, and only 66 to 76% of the Hf and Zr that could have eight bonds keep them. That can halve its permittivity. The other methods are in a less distorted form."]}, "run_times": ["one phase's search with PET-MAD, and its r²SCAN+rVV10 relaxations in our DFT code, 6 runs (96 atoms): 182 to 590 s each on 4 vCPUs (AMD EPYC).", "r²SCAN+rVV10 relaxations and responses to fields and strains, for 3 phases, in our DFT code (96 atoms): 4,154 s on 16 vCPUs (Intel Xeon).", "the phases relaxed again in r²SCAN, in our DFT code, with steps from PET-MAD (96 atoms): 254 s on 8 vCPUs (Intel Xeon).", "r²SCAN relaxations and responses to fields and strains, for 3 phases, in our DFT code (96 atoms): 2,681 s on 16 vCPUs (Intel Xeon).", "the phases relaxed again in PBEsol, in our DFT code, with steps from PET-MAD (96 atoms): 175 s on 8 vCPUs (Intel Xeon).", "PBEsol relaxations and responses to fields and strains, for 3 phases, in our DFT code (96 atoms): 1,689 s on 16 vCPUs (Intel Xeon).", "the phases relaxed again in LDA, in our DFT code, with steps from PET-MAD (96 atoms): 252 s on 8 vCPUs (Intel Xeon).", "LDA relaxations and responses to fields and strains, for 3 phases, in our DFT code (96 atoms): 742 s on 16 vCPUs (AMD EPYC 9R45).", "HSE06 relaxations and responses to fields and strains, for 3 phases, in our DFT code (96 atoms): 13,648 s on 16 vCPUs (AMD EPYC)."]}